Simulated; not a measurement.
{"material": "amorphous Si₇₈La₁₆B₆ oxynitride with 44% N", "nominal_atomic_percent": {"B": 2.35, "La": 6.28, "N": 26.74, "O": 34.03, "Si": 30.6}, "how_its_cells_were_made": "The learned potential PET-MAD-S 1.6 cooled 6 melts of about 99 atoms (starting temperature 4000 to 4300 K) at 110 to 120 K/ps, with its pressure corrected to DFT's, to 45% of their starting temperature, and then to 300 K in a few ps. VASP, in r²SCAN+rVV10 without spin, then relaxed each glass's atoms and volume at 0 K. Springs kept the hot anions from pairing. So fast a quench leaves more disorder than a real glass has, and the composition may really crystallise or unmix.", "cell": "Number 2 of 6. One cell's values scatter about the glass's.", "atoms_in_the_cell": {"B": 3, "La": 6, "N": 27, "O": 35, "Si": 31}, "structure": {"method": "A learned potential's quench, last relaxed in r²SCAN+rVV10 by our DFT code.", "cubic_cell_side_angstrom": 11.104, "positions_angstrom": {"B": [[8.53, 2.84, 10.63], [3.07, 10.46, 10.23], [10.16, 1.09, 0.34]], "La": [[2.17, 7.83, 10.74], [10.71, 5.19, 7.0], [7.44, 7.41, 7.48], [2.07, 0.75, 2.25], [9.16, 7.2, 3.28], [6.18, 6.96, 0.4]], "N": [[3.69, 1.9, 8.12], [5.11, 2.34, 3.79], [10.09, 7.61, 7.48], [3.8, 6.08, 1.26], [0.06, 9.29, 9.85], [3.08, 3.92, 10.27], [4.34, 3.23, 1.39], [2.82, 8.73, 5.07], [10.77, 9.95, 7.03], [0.13, 4.97, 4.49], [8.06, 4.91, 7.6], [8.89, 1.45, 10.92], [6.72, 4.5, 1.96], [3.31, 11.07, 6.68], [4.17, 9.62, 10.25], [4.42, 0.48, 1.83], [2.96, 6.3, 8.93], [0.93, 5.71, 10.52], [8.85, 3.47, 5.15], [8.38, 8.99, 5.56], [0.07, 8.22, 4.76], [1.03, 10.92, 4.89], [1.61, 4.39, 1.81], [5.46, 3.75, 8.41], [4.49, 4.76, 3.62], [2.28, 6.28, 3.77], [2.21, 0.02, 9.26]], "O": [[9.01, 3.86, 0.32], [5.6, 10.68, 8.1], [1.36, 9.68, 2.61], [3.87, 3.54, 6.07], [8.09, 10.62, 1.47], [6.79, 5.69, 9.79], [6.28, 4.14, 5.81], [4.68, 7.39, 3.74], [8.24, 6.03, 5.26], [6.19, 10.74, 4.08], [4.74, 1.74, 10.37], [9.92, 9.93, 3.32], [4.13, 7.22, 6.67], [8.45, 0.99, 3.64], [1.64, 6.56, 6.34], [1.16, 4.27, 8.23], [9.81, 1.0, 5.9], [0.18, 0.99, 10.68], [8.3, 6.38, 1.11], [0.96, 1.3, 7.22], [10.54, 2.44, 3.72], [0.01, 6.75, 1.78], [2.09, 10.33, 0.24], [7.25, 8.47, 3.18], [7.69, 3.08, 9.61], [10.37, 0.72, 1.67], [5.81, 8.71, 5.58], [1.76, 8.41, 8.04], [9.35, 4.68, 2.66], [6.42, 8.43, 9.34], [6.61, 1.7, 1.02], [2.3, 3.3, 4.07], [3.57, 0.1, 4.11], [5.76, 1.67, 6.54], [6.72, 10.76, 10.41]], "Si": [[0.11, 8.79, 8.24], [2.69, 7.11, 7.53], [5.02, 0.62, 3.44], [0.1, 0.28, 6.29], [4.22, 2.94, 9.37], [7.81, 4.61, 5.93], [4.97, 1.73, 0.86], [0.61, 5.52, 1.0], [2.69, 10.43, 5.25], [2.4, 0.87, 7.84], [3.25, 4.42, 0.85], [1.54, 4.72, 3.58], [0.37, 9.66, 3.83], [0.86, 10.7, 10.2], [3.9, 3.42, 4.47], [4.38, 8.0, 5.23], [7.02, 4.39, 8.87], [7.52, 0.55, 0.33], [5.31, 3.26, 6.78], [1.63, 7.41, 4.91], [9.94, 8.72, 6.13], [10.02, 3.99, 3.96], [2.01, 4.98, 9.4], [9.16, 0.03, 2.55], [8.24, 4.78, 1.44], [6.99, 9.31, 4.53], [9.3, 1.89, 4.69], [4.74, 0.7, 7.34], [5.67, 9.86, 9.52], [5.45, 3.73, 2.64], [3.83, 6.19, 3.01]]}}, "density": {"method": "The volume that VASP's r²SCAN+rVV10 gave after the learned potential's quench.", "known_error": "It was 4% from the measured density (root mean square) in 45 oxide glasses and dense films.", "g_per_cm3": 3.24}, "thermal_conductivity": {"method": "Calculated by the harmonic theory of Allen and Feldman, in r²SCAN+rVV10 without spin, by our plane-wave PAW DFT code. That relaxed the cell's atoms again at its volume, to 0.003 eV/Å, and found its force constants by perturbation theory, at 500 eV and Γ. They were interpolated to 4×4×4 wavevectors, with the long-ranged forces of the Born charges. A mode's diffusivity sums its couplings to the others by the heat flux, and we gave that sum's delta function a Gaussian's standard deviation of 1.5 meV, which is four spacings of the lower half of the modes. The modes have Bose–Einstein statistics, and the structure is frozen at every temperature. Anharmonicity, the long free paths of sound waves, any electrons' heat and a film's interfaces are left out.", "known_error": "It usually reads low, and it failed its check on films. For about 55 bulk oxide glasses at room temperature, it gave a median 0.8 of the measured value, and 0.65 to 1.1 for eight in ten. About a quarter of those were measured as diffusivities, which we multiplied by our own heat capacities. For 19 oxide and nitride films the median was 0.8 too, but that range was 0.5 to 1.6, and it predicted the changes between one laboratory's films no better than assuming none. In–Zn and In–Ga–Zn oxides read 0.45 to 0.75, and no oxide of Hf or Zr could be checked. Other temperatures are nearly unchecked, and the cold values can be much lower still, as Si₃N₄'s was at 100 K.", "at_300_k_w_per_m_k": 0.755, "along_x_y_and_z_at_300_k_w_per_m_k": [0.818, 0.606, 0.841], "by_temperature_w_per_m_k": {"100 K": 0.334, "150 K": 0.486, "200 K": 0.601, "250 K": 0.688, "300 K": 0.755, "400 K": 0.847, "500 K": 0.904, "600 K": 0.942}}, "dielectric_response": {"method": "Perturbation theory in r²SCAN+rVV10 by our DFT code, on a shifted 2×2×2 mesh, with the ions' part from the harmonic modes at Γ. One soft mode can dominate that part in a cell.", "known_error": "These weren't themselves checked against measurements. In 356 oxide cells both constants were a median 2% above those of a method in VASP, whose static constant erred by about 25% against measured oxides. That one was 1.6 to 1.8 times too high for five of nine films with much La or Zr, and only 0.4 to 0.6 of the four highest measured constants, those of Nb₂O₅, SrTa₂O₆, LaLuO₃ and a bismuth borate.", "electronic_dielectric_constant": 3.21, "static_dielectric_constant": 8.47, "mean_born_charges_e": {"B": 2.15, "La": 3.82, "N": -2.23, "O": -1.91, "Si": 3.15}}, "run_times": ["r²SCAN+rVV10 relaxation, perturbation theory with a field and Allen–Feldman sums in our DFT code (102 atoms): 404 s on 16 vCPUs (AMD EPYC)."]}